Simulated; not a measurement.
{"property": "adsorption energy", "adsorbate": "F2", "adsorbate_name": "fluorine", "adsorbate_formula": "F2", "surface": "Ir(111), with a quarter layer of O in fcc hollows (2×2)", "series": ["Adsorption of the halogens on Ir(111), with a quarter layer of O in fcc hollows (2×2), changing the halogen", "Adsorption of fluorinating gases on Ir(111), with a quarter layer of O in fcc hollows (2×2), changing the gas", "Adsorption of F2 on metals with adsorbed O, changing the metal, with its usual cover of O"], "definition": "The energy of the slab with one adsorbate, less those of the relaxed clean slab and the free adsorbate, so that a negative one means binding. It has no zero-point, thermal or spin–orbit term.", "method": "Plane-wave PAW DFT, with a dipole correction and Gaussian smearing of 0.2 eV, extrapolated to none. r²SCAN+rVV10 relaxed the slabs at a cutoff of 570 eV with a shifted 2×2 mesh, and their energies are single points with a shifted 3×3 mesh. rev-vdW-DF2, vdW-DF2 and RPBE each relaxed the lowest structure and its references again, with no search of its own (so a looser form may be lower in it) and with the slab scaled to its own lattice, at 510 eV (570 for vdW-DF2). The free adsorbate is in a box, at Γ with 0.01 eV of smearing. The DFT code's cutoffs are the middle of a smooth edge, and its single points have its search for lower electronic states. The slab's runs have no spin.", "slab": "The slab was cut from the bulk crystal, with 4 atomic layers. The lowest 2 are held at the bulk's places. Its cell has 64 Ir and 4 O, and one adsorbate on one side, which is 0.98 per nm².", "search": "The learned potential PET-MAD with D3 and another learned potential proposed poses from 208 starts and 24 further moves. DFT took a few steps in 16 trials, and went on to relax 8. The search was for the whole molecule, and didn't look for its reactions, whose products may lie much lower. Starts were put in contact, so a barrier may lie between the gas and a structure here.", "known_errors": "This sort of face wasn't checked against measurements. On others r²SCAN+rVV10 mostly bound small adsorbates too strongly, with mean errors of 23% for atoms, radicals and CO on bare metals, 31% for other molecules there and 41% on bare conducting compounds. Against the RPA on its own structures, on Cu, Ru, Mo and TiN, r²SCAN+rVV10 bound molecules more strongly by 0.42 eV on average (44%, in 38 cases), and atoms and radicals by 0.45 eV (12%, in 17). rev-vdW-DF2 did so by 21% and 13%. In 70 random cases, two searches that were at least as thorough as this one differed by over 0.05 eV in five (by up to 1.2 eV, or about 50%), and in a sixth only one of them found a minimum with the molecule whole. So a lower structure is missed in a few per cent or more. In 25 cases, 1.3 to 2 times the area moved the energy by 0.02 eV on average (1%), and 0.19 at most. On ten metallic faces two more held layers moved CO's and O's energies by 0.06 eV on average (2%), and by 0.13 at most. ", "outcome": "No start stayed whole when DFT relaxed it, even one that began with no bond to the surface, so there is no value for the whole adsorbate. The rest is for the lowest product of those starts or of the same at other sites, which needn't be the lowest that there is.", "energy_of_that_product_eV": {"r²SCAN+rVV10": -5.51, "rev-vdW-DF2": -5.13, "vdW-DF2": -5.15, "RPBE": -4.57}, "agreement": "The 4 functionals agree on the sign. They span 0.94 eV, or 17% of r²SCAN+rVV10's value.", "in_r²SCAN+rVV10": {"geometry": {"about": "A bond here is a distance within 0.4 Å of the sum of two covalent radii, or 0.3 Å with H.", "binding": "It is split into 2 × F (bonded to the surface's Ir). Within the adsorbate 1 F–F bond opened.", "bonds_to_the_surface": {"adsorbate F to surface Ir": {"ang": [1.94, 1.94], "bond_index_ICOBI": [0.44, 0.44]}}, "height_of_its_lowest_F_over_the_outermost_O_ang": 0.74, "largest_move_in_the_slab_but_for_H_ang": {"Ir": 0.05}, "shortest_distance_to_its_periodic_images_ang": 5.42}, "rVV10's_term_within_the_whole_eV": -0.19, "bader_charges_e": {"net_on_the_adsorbate's_atoms": -1.15, "at_its_closest_bonds_before_and_after": {"adsorbate F": [0.0, -0.58], "surface Ir": [-0.06, 0.34]}}, "dipole_of_the_free_adsorbate_debye": 0.0, "work_function_clean_and_covered_eV": [5.76, 6.49], "d_band_centre_of_the_clean_site_from_the_fermi_level_eV": {"Ir": -2.27}, "other_relaxed_structures": [{"binding": "It is split into 2 × F (bonded to the surface's Ir). Within the adsorbate 1 F–F bond opened. Within the slab 1 Ir–O bond opened and 1 Ir–O bond formed.", "energy_from_the_same_zero_eV": -4.84}], "structure": {"about": "In Å, from the slab's nearest atom, with z along the outward normal.", "cell_ang": [[10.844, 0.0, 0.0], [-5.422, 9.391, 0.0], [0.0, 0.0, 25.0]], "adsorbate": ["F -0.01 0.01 1.93", "F -5.43 0.02 1.93"], "nearest_atoms_of_the_slab": ["Ir 0.00 0.00 0.00", "Ir -5.42 0.00 0.00", "O -8.14 1.56 1.18", "O -2.71 1.56 1.18", "O -0.01 -3.12 1.22", "O -5.43 -3.12 1.22", "Ir -8.14 -0.09 0.02", "Ir -2.71 -0.09 0.02", "Ir -6.72 2.41 0.03", "Ir -1.30 2.41 0.02", "Ir 1.29 2.40 0.02", "Ir -4.14 2.41 0.02", "Ir -1.43 -2.33 0.02", "Ir -6.85 -2.33 0.02", "Ir 1.42 -2.33 0.02", "Ir -4.00 -2.33 0.02"]}}, "as_the_other_functionals_relaxed_it": {"rev-vdW-DF2": {"lattice_longer_by_percent": 0.6, "bond_from_its_F_to_Ir_ang": 1.95}, "vdW-DF2": {"lattice_longer_by_percent": 4.0, "bond_from_its_F_to_Ir_ang": 2.0}, "RPBE": {"lattice_longer_by_percent": 1.4, "bond_from_its_F_to_Ir_ang": 1.97}}, "orbital_levels_from_the_vacuum_eV": {"about": "An empty level within 1.2 eV of the vacuum is left out.", "r²SCAN+rVV10": {"free_adsorbate": {"highest_filled": -9.88, "lowest_empty": -5.14}}}, "runs_below": "They are those on the slab with its adsorbate, and any that ran out of memory. The references' had like inputs, and are left out with their warnings. The first steps were stopped after six on purpose, which the DFT code can call a failure.", "run_times": ["relaxations with a learned potential, and not DFT (70 atoms): 24 s on one shared H100.", "search for poses with the learned potential PET-MAD-S 1.6.0 and D3 (70 atoms): 711 s on 16 vCPUs (AMD EPYC).", "r²SCAN+rVV10 first steps from several poses in the DFT code, 5 runs (70 atoms): 274 to 2,092 s each on 8 vCPUs (AMD EPYC, Intel Xeon).", "r²SCAN+rVV10 relaxation, 6 runs (70 atoms): 81 to 961 s each on 8 vCPUs (AMD EPYC, Intel Xeon).", "r²SCAN+rVV10 single point, 2 runs (70 atoms): 430 to 2,220 s each on 8 vCPUs (AMD EPYC, Intel Xeon).", "rev-vdW-DF2 relaxation (70 atoms): 121 s on 8 vCPUs (AMD EPYC).", "rev-vdW-DF2 single point (70 atoms): 103 s on 8 vCPUs (AMD EPYC).", "vdW-DF2 relaxation (70 atoms): 142 s on 8 vCPUs (AMD EPYC).", "vdW-DF2 single point (70 atoms): 126 s on 8 vCPUs (AMD EPYC).", "RPBE relaxation (70 atoms): 163 s on 8 vCPUs (Intel Xeon).", "RPBE single point (70 atoms): 165 s on 8 vCPUs (Intel Xeon)."]}